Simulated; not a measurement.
{"formula": "Ra2YCo3O7", "space_group": "P2/m", "property": "orbital make-up of the electronic states", "method": {"name": "r²SCAN+U (U = 2.3 eV on Co), with Löwdin's projections of the states", "program": "our DFT code", "known_error": "In our tests on eleven compounds of Cr to Ni, VASP's U, which acts on other orbitals than our DFT code's, gave the d states 1 to 9 points more of the valence edge, in one made the lowest empty state another band's, and moved the d states' centre up by up to 0.4 eV and the anion's p down by up to 0.6 in the five where those were compared, while another choice of orbitals often changes a share by 10 to 60% of itself."}, "notes": ["Our DFT code projects the states on free atoms' orbitals, made orthogonal by Löwdin's method, and our own script averages over energy, so counts and shares are approximate.", "A shell's centre is the mean energy of the middle 80% of its filled states, over all its element's atoms, and its marks are the means around their 10% and 90% points. Its count includes its share of the bonds, so a formally empty shell has one too.", "What a shell has below the lowest energy that is counted, as in the 2s bands of N, O and F, is left out, so its count can be short.", "Energies are from the Fermi level, and states are counted down to −12 eV. A shell may have gaps between its marks, so its centre is a mean and needn't be a level. Weight in a distant band can pull a mark far out, and the centre too.", "The U lowers the filled states of the shell that it acts on and raises the empty ones, so these figures depend on its size.", "Densities of states are of both spins, and are converged to about 5%, except beside narrow peaks and in dips. Those at the Fermi level are averaged over about 0.1 eV, so beside a steep edge they take in its tail.", "The rest of the states lies in shells that aren't named, such as most elements' outer s, or in no orbital, as between the atoms. Most metals' empty p shells aren't projected on, so their neighbours' counts and shares take in part of that weight.", "The empty d shell of Ra is projected on for the shares, and not for the counts.", "The d shells of Ra and Y are wide enough to take in part of the neighbours' states, so their weight in the filled states and at the Fermi level can be too high.", "The values leave out spin–orbit coupling.", "The remaining notes are on the crystal's structure and ground state.", "Nearly all the compounds of Ra from which the hull is built are copies of like elements' compounds, so a missing competing phase is likelier than usual.", "r²SCAN+U can choose the wrong magnetic order, or give one to a crystal that really has none.", "With a U, an order of the d orbitals can distort a crystal far more than it really does."], "caution": "The crystal's structure or ground state is in some doubt; see the notes after the results.", "structure": {"cell": {"a": 3.969, "b": 3.945, "c": 11.604, "beta": 90.42}, "sites": [["Ra", "2m", 0.0086, 0, 0.3178], ["Y", "1a", 0, 0, 0], ["Co", "1h", 0.5, 0.5, 0.5], ["Co", "2n", 0.4971, 0.5, 0.849], ["O", "1f", 0, 0.5, 0.5], ["O", "2m", 0.4974, 0, 0.8785], ["O", "2n", 0.0024, 0.5, 0.1207], ["O", "2n", 0.4949, 0.5, 0.6615]], "relaxed_in": "r²SCAN+U (U = 2.3 eV on Co)", "starting_structure": "a guess, made by putting other elements into another crystal's structure, with its cell estimated from like compounds, by learned potentials and a fit to DFT's volumes"}, "values": {"filled_shells": {"Y 4d": {"electrons_per_atom": 1.2, "centre_eV": -3.88, "lower_mark_eV": -6.2, "upper_mark_eV": -1.9}, "Co 3d": {"electrons_per_atom": 7.1, "centre_eV": -3.94, "lower_mark_eV": -6.2, "upper_mark_eV": -1.3}, "O 2p": {"electrons_per_atom": 5.2, "centre_eV": -3.15, "lower_mark_eV": -5.7, "upper_mark_eV": -1.3}}, "states_at_the_fermi_level_per_eV_per_atom": 0.067, "mean_states_per_eV_per_atom_in_ranges_from_the_fermi_level": {"−1.5 to 0 eV": 0.41, "−0.3 to 0 eV": 0.071, "0 to 0.3 eV": 0.068, "0 to 1.5 eV": 0.074}, "shares_at_the_fermi_level_percent": {"O 2p": 62, "Co 3d": 32, "Y 4d": 1, "Ra 6d": 1, "the rest": 5}, "states_at_the_fermi_level_per_eV_per_atom_of_its_element": {"Ra 6d": 0.003, "Y 4d": 0.006, "Co 3d": 0.094, "O 2p": 0.077}}, "ground_state": {"method": "r²SCAN+U", "program": "our DFT code", "energy_above_hull_meV_per_atom": 63, "magnetic_order": "ferrimagnetic", "kind_of_order_is_decided_in_this_method": false}, "notes_on_the_results": {"notes": ["Within 1.5 eV of the Fermi level the density of states, per eV and atom and averaged over about 0.1 eV, is highest (0.83) at the lower end of that range. Within 1.5 eV of the Fermi level it is lowest (0.046) at +1.05 eV.", "The remaining notes are on the crystal's structure and ground state.", "The crystal's structure is within 0.1 Å of space group Pmmm.", "The crystal's relaxation began in space group Pmmm with 13 atoms in the primitive cell, and didn't keep that symmetry.", "The magnetic order is undecided, since the lowest states are too close to rank with confidence.", "The electrons with a U may settle in several states, and this is the lowest that a search found in this cell.", "The crystal comes out as a metal with its U, which suits insulators: a U favours moments, and an order of charges or orbitals that would open a gap can be missed."]}, "run_times": {"this_property": ["Our DFT code, r²SCAN+U single point with density of states, 2 runs (13 atoms, 243 k-points, 1,734-point k-mesh for the density of states, spin-polarised): 8.7 to 15 min each on 16 vCPUs (Intel Xeon).", "Of these, the runs added for the analysis of the shells (methods run: r²SCAN+U) used 2.3 vCPU-hours.", "Of these, the runs added for the analysis of the Fermi level (methods run: r²SCAN+U) used 4.0 vCPU-hours.", "A calculation may also rest on runs that weren't added for it."]}}